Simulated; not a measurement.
{"material": "amorphous Zr₆₆Sc₂₂Al₆Nb₆ oxide", "nominal_atomic_percent": {"Al": 2.08, "Nb": 2.08, "O": 65.4, "Sc": 7.61, "Zr": 22.84}, "how_its_cells_were_made": "The learned potential PET-MAD-S 1.6 cooled 6 melts of about 101 atoms (starting temperature 3400 to 3700 K) at 77 to 230 K/ps, with its pressure corrected to DFT's, to 45% of their starting temperature, and then to 300 K in a few ps. VASP, in r²SCAN+rVV10 without spin, then relaxed each glass's atoms and volume at 0 K. Springs kept the hot anions from pairing. So fast a quench leaves more disorder than a real glass has, and the composition may really crystallise or unmix.", "cells": 6, "density": {"method": "The volume that VASP's r²SCAN+rVV10 gave after the learned potential's quench.", "known_error": "It was 4% from the measured density (root mean square) in 45 oxide glasses and dense films.", "g_per_cm3": 5.08}, "thermal_conductivity": {"method": "Calculated by the harmonic theory of Allen and Feldman, in r²SCAN+rVV10 without spin, by our plane-wave PAW DFT code. That relaxed each cell's atoms again at its volume, to 0.003 eV/Å, and found its force constants by perturbation theory, at 500 eV and Γ. They were interpolated to 4×4×4 wavevectors, with the long-ranged forces of the Born charges. A mode's diffusivity sums its couplings to the others by the heat flux, and we gave that sum's delta function a Gaussian's standard deviation of 1.1 to 1.2 meV, which is four spacings of the lower half of the modes. The modes have Bose–Einstein statistics, and the structure is frozen at every temperature. Anharmonicity, the long free paths of sound waves, any electrons' heat and a film's interfaces are left out.", "known_error": "It usually reads low, and it failed its check on films. For about 55 bulk oxide glasses at room temperature, it gave a median 0.8 of the measured value, and 0.65 to 1.1 for eight in ten. About a quarter of those were measured as diffusivities, which we multiplied by our own heat capacities. For 19 oxide and nitride films the median was 0.8 too, but that range was 0.5 to 1.6, and it predicted the changes between one laboratory's films no better than assuming none. In–Zn and In–Ga–Zn oxides read 0.45 to 0.75, and no oxide of Hf or Zr could be checked. Other temperatures are nearly unchecked, and the cold values can be much lower still, as Si₃N₄'s was at 100 K.", "numerical_tests": "In tests on three to fourteen oxide cells each, other k-points, a higher cutoff or HSE06 moved the value at 300 K by under 2%. Twice the atoms moved Al₂O₃'s by 2%, and SiO₂'s by −1 ± 8%. VASP's force constants, with our own sum, agreed within 3% in two cells.", "cautions": ["Some of these results are doubtful; see the notes after them."], "at_300_k_w_per_m_k": 1.11, "its_standard_error_over_the_cells": 0.02, "by_cell_at_300_k_w_per_m_k": {"1": 1.12, "2": 1.04, "3": 1.2, "4": 1.11, "5": 1.11, "6": 1.08}, "thermal_diffusivity_at_300_k_mm2_per_s": 0.434, "by_temperature_w_per_m_k": {"100 K": 0.515, "150 K": 0.748, "200 K": 0.915, "250 K": 1.03, "300 K": 1.11, "400 K": 1.21, "500 K": 1.27, "600 K": 1.3}, "notes_on_the_results": {"cautions": ["In cell 3, the Bragg reflections are near or over our limit for a glass, so there may be some crystalline order.", "In cell 4, some interpolated modes away from Γ are imaginary, and are left out.", "In cell 4, halving or doubling the Gaussian changes the value at 100 K by 14%."]}}, "minimum_thermal_conductivity": {"method": "Cahill and Pohl's formula, for comparison, with the speeds of sound from Voigt's averages of VASP's r²SCAN+rVV10 elastic constants. For those a learned potential proposed how the ions follow a strain.", "known_error": "For about 75 oxides and nitrides, the value at 300 K was a median 1.0 times the measured one, and 0.7 to 1.6 for eight in ten. Such cells' Young's moduli average about a fifth under the measured ones, so the speeds are probably a tenth low.", "longitudinal_and_transverse_speeds_km_per_s": [6.28, 3.26], "at_300_k_w_per_m_k": 1.1, "at_high_temperature_w_per_m_k": 1.3}, "thermodynamics": {"method": "Our harmonic sums over the same r²SCAN+rVV10 modes of our DFT code, at constant volume.", "known_error": "They weren't checked against measurements. They leave out anharmonicity, expansion, the glass transition and the configurational entropy.", "heat_capacity_j_per_g_k": {"100 K": 0.185, "150 K": 0.299, "200 K": 0.389, "250 K": 0.456, "300 K": 0.504, "400 K": 0.564, "500 K": 0.598, "600 K": 0.618}, "vibrational_entropy_at_300_k_j_per_k_and_mole_of_atoms": 18.0, "zero_point_energy_mev_per_atom": 69.9}, "vibrations": {"method": "Our sums over the same harmonic r²SCAN+rVV10 modes and Allen–Feldman diffusivities of our DFT code, with the cells pooled. A participation ratio is 1 where all atoms share a mode's energy equally.", "known_error": "They weren't checked against measurements. In four cells of various glasses, VASP's wavenumbers agreed within about 5 cm⁻¹ (root mean square). So small a cell describes the lowest band poorly, and overstates a localised mode's participation ratio.", "columns": ["per cent of the modes", "their mean diffusivity in mm²/s", "per cent of the conductivity at 300 K", "their mean participation ratio at Γ", "per cent of the infrared intensity at Γ, by the Born charges of every cell"], "by_wavenumber_per_cm": {"0 to 50": [0.7, 1.902, 4.3, 0.17, 0.0], "50 to 100": [4.5, 0.721, 9.9, 0.28, 0.7], "100 to 150": [7.9, 0.551, 13.0, 0.33, 1.7], "150 to 200": [9.1, 0.503, 13.2, 0.37, 3.5], "200 to 250": [8.9, 0.475, 11.9, 0.42, 6.6], "250 to 300": [8.9, 0.425, 10.1, 0.46, 10.7], "300 to 350": [8.8, 0.392, 8.6, 0.47, 14.7], "350 to 400": [8.6, 0.351, 7.1, 0.46, 15.7], "400 to 450": [8.0, 0.338, 5.9, 0.42, 12.7], "450 to 500": [7.7, 0.308, 4.8, 0.38, 9.8], "500 to 550": [6.8, 0.285, 3.6, 0.35, 7.8], "550 to 600": [5.3, 0.288, 2.6, 0.31, 5.3], "600 to 650": [3.6, 0.276, 1.5, 0.3, 3.8], "650 to 700": [3.4, 0.28, 1.3, 0.31, 2.2], "700 to 750": [3.5, 0.285, 1.2, 0.23, 1.8], "750 to 800": [2.5, 0.251, 0.7, 0.16, 1.5], "800 to 850": [1.5, 0.17, 0.2, 0.09, 1.1], "850 to 900": [0.3, 0.125, 0.0, 0.04, 0.3]}}, "dielectric_response": {"method": "Perturbation theory in r²SCAN+rVV10 by our DFT code, on a shifted 2×2×2 mesh, with the ions' part from the harmonic modes at Γ. One soft mode can dominate that part in a cell, so these are medians over every cell.", "known_error": "These weren't themselves checked against measurements. In 356 oxide cells both constants were a median 2% above those of a method in VASP, whose static constant erred by about 25% against measured oxides. That one was 1.6 to 1.8 times too high for five of nine films with much La or Zr, and only 0.4 to 0.6 of the four highest measured constants, those of Nb₂O₅, SrTa₂O₆, LaLuO₃ and a bismuth borate.", "electronic_dielectric_constant": 4.57, "static_dielectric_constant": 22.4, "mean_born_charges_e": {"Al": 3.12, "Nb": 5.88, "O": -2.53, "Sc": 3.9, "Zr": 5.17}}, "notes_on_the_results": {"remarks": ["1 of the 6 melts showed Bragg peaks at first, and ended amorphous only when cooled again, faster."]}, "run_times": ["r²SCAN+rVV10 relaxation, perturbation theory with a field and Allen–Feldman sums in our DFT code, 6 runs (101 to 102 atoms): 496 to 568 s each on 16 vCPUs (AMD EPYC)."]}